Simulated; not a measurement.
{"formula": "Sn3(P2O7)2", "space_group": "P2_1/c", "property": "refractive index and optical absorption", "method": {"name": "r²SCAN by independent particles, moved to HSE06's gap, without excitons, local fields, phonons or spin–orbit coupling", "program": "dft", "known_error": "In our tests on 54 crystals with direct gaps over 1.2 eV, it missed the refractive index measured below the gap by 3% on average, while Abbe numbers were about a quarter too high, and absorption near the edge was often only half the measured."}, "notes": ["Coordinates of k are in the reciprocal axes of the conventional cell.", "The remaining notes are on the crystal's structure and ground state.", "The gap in r²SCAN is typically 20 to 30% too narrow, by our tests."], "caution": "The crystal's structure or ground state is in some doubt; see the notes after the results.", "structure": {"cell": {"a": 9.184, "b": 8.867, "c": 7.804, "beta": 106.95}, "sites": [["Sn", "2a", 0, 0, 0], ["Sn", "4e", 0.3033, 0.0706, 0.706], ["P", "4e", 0.1385, 0.6836, 0.8716], ["P", "4e", 0.3341, 0.0298, 0.2854], ["O", "4e", -0.0037, 0.1385, 0.7895], ["O", "4e", 0.1489, 0.5943, 1.0389], ["O", "4e", 0.1368, 0.6469, 0.4033], ["O", "4e", 0.194, 0.0988, 0.1461], ["O", "4e", 0.289, 0.6446, 0.8126], ["O", "4e", 0.362, 0.1115, 0.4619], ["O", "4e", 0.5318, 0.5289, 0.2881]], "relaxed_in": "r²SCAN", "starting_structure": "a calculated one from the Alexandria database"}, "values": {"refractive_index_at_long_wavelengths": 1.73, "electronic_permittivity": 3.0, "refractive_index_at_589_nm": 1.76, "refractive_index_at_589_nm_by_polarisation": {"at 22° from c": 1.76, "along b": 1.76, "at 39° from a": 1.77}, "birefringence_at_long_wavelengths": 0.012, "birefringence_at_589_nm": 0.012, "abbe_number": 35, "onset_of_direct_absorption_at_1_per_μm_eV": 4.86, "onset_above_band_gap_eV": 0.06, "onset_of_direct_absorption_at_10_per_μm_eV": 4.9, "direct_absorption_at_589_nm_per_μm": 0, "efficiency_of_an_ideal_solar_cell_0.5_μm_thick_by_direct_absorption_percent": 0.0}, "ground_state": {"method": "r²SCAN", "program": "dft", "energy_above_hull_meV_per_atom": 34, "magnetic_order": "none"}, "notes_on_the_results": {"notes": ["Every transition is moved up by 0.76 eV, which makes the least direct gap 4.86 eV, as in HSE06. The band gap in HSE06 is 4.81 eV, and without phonons nothing is absorbed between the two.", "The transition across r²SCAN's least direct gap, at a point near k = (0.56, 0.1, −0.29), is weak: its Kane energy 2|p|²/m is 0.04 eV, as a mean over polarisations. The first transition at that point whose mean Kane energy is 1 eV or more lies 0.15 eV higher. But absorption is strong just above that gap, so the transition across the least direct gap doesn't describe the edge.", "Some polarisation reaches 1 per μm at 4.86 eV, and at 5.02 eV all of them do, a spread of 0.15 eV. The first polarisation lies at 36° from a and the last at 53° from c, 90° apart.", "Up to 12 eV, the mean ε₂, smoothed by 0.1 eV, has 5 peaks, of which the lowest in energy and the most prominent are 1.2 at 5.1 eV, 3.1 at 6.1 eV, 2.5 at 7.1 eV and 3.0 at 7.9 eV.", "The onsets share the error of HSE06's gap. In our tests on crystals other than halides to which it gave 4 to 6 eV, HSE06 missed 14 measured band gaps by 0.4 eV on average, nearly always too narrow, and 28 edges of absorption by as much, either way.", "The remaining notes are on the crystal's structure and ground state.", "The crystal's relaxation moved far from the starting structure."]}, "run_times": {"this_property": ["HSE06 single point with band energies (42 atoms, 12 k-points, bands at 9 k-points): 43 s on 16 vCPUs (AMD EPYC).", "r²SCAN single point with independent-particle optics (42 atoms, 30 k-points, 274 bands, k·p interpolation between the k-points): 31 s on 16 vCPUs (AMD EPYC).", "r²SCAN single point with independent-particle optics (42 atoms, 30 k-points, 1 k-point for the optics, 73 empty bands): 33 s on 16 vCPUs (Intel Xeon).", "Together these used 29 vCPU-minutes."]}}